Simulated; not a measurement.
{"formula": "La2RuB10", "space_group": "Pbam", "property": "optical response and colour of a metal", "method": {"name": "r²SCAN", "program": "dft", "known_error": "In our tests on 21 metals, its reflectance near 633 nm missed the measured one by 4 percentage points in the median, but by 19 to 28 in copper, TiN and AuAl₂, and in an earlier test by 38 in VN."}, "notes": ["The spectrum is that of independent particles, without local fields or spin–orbit coupling. The free electrons' damping isn't calculated, but taken as 0.1 eV. The transitions between bands are smeared by 0.1 eV, and their lifetimes, which would smooth peaks and dips, are left out.", "A reflectance is a flat surface's at normal incidence, and the colour is that of its mirror reflection in daylight. They and ε are means over polarisations. The film is free-standing and has that mean ε, and the sunlight is AM1.5G. The sphere is far smaller than the wavelength, and a value for a range is a mean over photon energy.", "r²SCAN misplaces the f levels of La, so the transitions from or to them are unreliable.", "The lowest plasmon is taken as the first energy at which ε₁ rises through zero with an ε₂ under 2, or under 5 if that zero is sharp. The strongest peak of energy loss can lie far higher. Over 8 eV ε₁ often grazes zero, so the plasmon can be many eV wide, and another zero could have counted. Its energy hasn't been tested against measurement."], "values": {"unscreened_plasma_energy_of_free_electrons_eV": 2.22, "least_unscreened_plasma_energy_over_polarisations_eV": 1.95, "polarisation_of_plasmon_and_onset": "along c", "lowest_plasmon_eV": 17.08, "interband_onset_eV": null, "reflectance_percent": {"450 nm": 38, "550 nm": 38, "633 nm": 39, "650 nm": 39}, "permittivity_at_633_nm": {"ε1": 8.9, "ε2": 12}, "interband_ε2": {"0.5 eV": 3.8, "0.75 eV": 5.1, "1 eV": 12, "1.25 eV": 19, "1.5 eV": 15, "2 eV": 12, "3 eV": 11, "5 eV": 7.9}, "colour_CIELAB": {"L*": 68, "a*": 1, "b*": 1, "C*": 1}, "sunlight_absorbed_by_an_opaque_piece_percent": 59, "daylight_through_a_10_nm_film_percent": 36, "width_of_hyperbolic_range_eV": 0.0, "absorption_of_a_small_sphere_in_water_um2_per_um3": {"400 to 700 nm": 11, "700 to 1350 nm": 4.8}, "mean_interband_ε2_from_800_to_2500_nm": 11}, "structure": {"cell": {"a": 5.795, "b": 11.536, "c": 4.244}, "sites": [["La", "4g", 0.2203, 0.3688, 0], ["Ru", "2b", 0, 0, 0.5], ["B", "4h", 0.059, 0.192, 0.5], ["B", "4h", 0.1207, 0.5428, 0.5], ["B", "4h", 0.1358, 0.697, 0.5], ["B", "8i", 0.2208, 0.1178, 0.2027]], "relaxed_in": "r²SCAN", "starting_structure": "a calculated one from the Alexandria database"}, "ground_state": {"method": "r²SCAN", "program": "dft", "energy_above_hull_meV_per_atom": 0, "magnetic_order": "none"}, "notes_on_the_results": {"notes": ["The free electrons' plasma energy is 2.22 eV (1.9 along a, 2.1 along b and 2.6 along c). The plasmon is given for light polarised along c, where the crystal conducts best. That polarisation's ε₁ first rises through zero at 0.60 eV, but with an ε₂ of 7.4 that is too damped to count as a plasmon. The lowest zero that is sharp, or has little loss, is the plasmon at 17.08 eV.", "Up to 8 eV, the mean ε₂ of the transitions between bands has a local peak of 19 at 1.3 eV. For light polarised along c, the ε₂ of the transitions between bands is already over 1 at 0.3 eV, the lowest energy that is looked at, so no onset is given. A clear window, in which it stays under 1 just above the plasmon, is looked for only where the plasmon lies under 5 eV.", "At 633 nm, depending on the polarisation, it reflects 42% along a, 43% along b and 33% along c, a contrast of 10 points.", "The absorption of a small sphere of it in water has no strong, clear peak between 0.5 and 5 eV, but rises to 39 μm² per μm³ by 5 eV. The sphere's plasmon needs ε₁ near −3.5 and a small ε₂.", "From 7.16 eV to 8 eV, the highest that is looked at, ε₁ is negative for one polarisation and positive for another, and that is the widest of several such stretches. But to count as hyperbolic it has to be larger in size than ε₂ in both, and no such range is 0.05 eV wide. Within that stretch it comes nearest at 7.43 eV, where ε is −0.76 + 7.9i along a, 0.37 + 7.1i along b and 0.76 + 8.0i along c."]}, "run_times": {"this_property": ["r²SCAN single point with independent-particle optics (26 atoms, 216 k-points, 222 bands, k·p interpolation between the k-points): 74 s on 16 vCPUs (AMD EPYC)."]}}